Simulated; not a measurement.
{"formula": "LaRh2In2", "space_group": "P4/nmm", "property": "Bader charges", "method": {"name": "r²SCAN, with Bader's analysis of the density", "program": "our DFT code", "known_error": "In our tests on over 100 crystals, our DFT code's and VASP's mean charges of an element differed by 0.01 e in the median, and by about 0.3 e at most, in perchlorates, where our DFT code's match a calculation with all the electrons."}, "notes": ["Sites are numbered by element in the order of the structure's list, and are given only where an element's atoms differ by 0.05 e or more.", "A Bader charge is not an oxidation state: in a salt it's usually smaller, and in an alloy it also counts how the atoms share the space.", "Our own script averages the atoms' charges, and gives any maximum of the density on a bond between two like atoms of a non-metal or metalloid to those atoms.", "Electrons between the atoms, as in an electride, count as an atom's unless the density has a maximum there."], "structure": {"origin_choice": 2, "cell": {"a": 4.574, "c": 10.568}, "sites": [["La", "2c", 0.25, 0.25, 0.2302], ["Rh", "2a", 0.75, 0.25, 0], ["Rh", "2c", 0.25, 0.25, 0.6303], ["In", "2b", 0.75, 0.25, 0.5], ["In", "2c", 0.25, 0.25, 0.8756]], "relaxed_in": "r²SCAN", "starting_structure": "a calculated one from the Alexandria database"}, "values": {"mean_charges_e": {"La": 1.63, "Rh": -1.04, "In": 0.22}, "charges_of_unlike_sites_e": {"Rh1": -0.9, "Rh2": -1.17, "In1": 0.26, "In2": 0.18}, "mean_basin_volumes_Å3": {"La": 23.2, "Rh": 23.5, "In": 20.2}}, "ground_state": {"method": "r²SCAN", "program": "our DFT code", "energy_above_hull_meV_per_atom": 83, "magnetic_order": "none"}, "run_times": {"this_property": ["Our DFT code, r²SCAN single point with Bader charges (10 atoms, 384 k-points): 32 s on 4 vCPUs (AMD EPYC)."]}}